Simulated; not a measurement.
{"formula": "GaTeBr", "space_group": "Cmc2_1", "property": "refractive index and optical absorption", "method": {"name": "r²SCAN+rVV10 by independent particles, moved to HSE06's gap, without excitons, local fields, phonons or spin–orbit coupling", "program": "dft", "known_error": "In our tests on 54 crystals with direct gaps over 1.2 eV, it missed the refractive index measured below the gap by 3% on average, while Abbe numbers were about a quarter too high, and absorption near the edge was often only half the measured."}, "notes": ["Local fields would lower the index and the absorption most for light polarised perpendicular to its layers. In our tests on four layered semiconductors, that index less the one within the layers was 0.2 to 0.6 too high, so a large birefringence may be half the real one, and a small one many times too small or of the wrong sign. If p, d or f levels of Te form a band edge, spin–orbit coupling mixes them, which can shrink the spread between polarisations.", "The onsets share the error of HSE06's gap. In our tests on 150 semiconductors to which it gave 1 to 4 eV, HSE06 missed the measured gap by 0.3 eV on average, and was up to about 1 eV too narrow in ionic ones.", "The remaining notes are on the crystal's structure and ground state.", "The gap in r²SCAN+rVV10 is typically 20 to 30% too narrow, by our tests.", "With spin–orbit coupling a gap in r²SCAN+rVV10 is usually too narrow, so it needn't be nearer the real one than the gap without."], "caution": "Some of these results are doubtful; see the notes after them.", "structure": {"cell": {"a": 4.091, "b": 15.188, "c": 5.965}, "sites": [["Ga", "4a", 0, 0.1909, 0], ["Te", "4a", 0, 0.3391, 0.2284], ["Br", "4a", 0, 0.0721, 0.2481]], "relaxed_in": "r²SCAN+rVV10", "starting_structure": "a calculated one from the Open Quantum Materials Database"}, "values": {"refractive_index_at_long_wavelengths": 2.49, "electronic_permittivity": 6.19, "refractive_index_at_589_nm": 2.69, "refractive_index_at_589_nm_by_polarisation": {"along a": 2.83, "along b": 2.52, "along c": 2.72}, "birefringence_at_long_wavelengths": 0.197, "birefringence_at_589_nm": 0.308, "abbe_number": 8.8, "onset_of_direct_absorption_at_1_per_μm_eV": 3.03, "onset_above_band_gap_eV": 0.11, "onset_of_direct_absorption_at_10_per_μm_eV": 3.37, "direct_absorption_at_589_nm_per_μm": 0, "efficiency_of_an_ideal_solar_cell_0.5_μm_thick_by_direct_absorption_percent": 4.0}, "ground_state": {"method": "r²SCAN+rVV10", "program": "dft", "energy_above_hull_meV_per_atom": 0, "magnetic_order": "none"}, "notes_on_the_results": {"notes": ["Every transition is moved up by 0.46 eV, which makes the least direct gap 3.01 eV, as in HSE06. The band gap in HSE06 is 2.92 eV, and without phonons nothing is absorbed between the two.", "The transition across r²SCAN+rVV10's least direct gap, at Γ, is allowed: its Kane energy 2|p|²/m is 5.88 eV, as a mean over polarisations (18 along a, 0.00 along b and 0.00 along c). Another strong transition lies only 0.10 eV higher, and isn't counted.", "Some polarisation reaches 1 per μm at 3.01 eV, and at 3.22 eV all of them do, a spread of 0.21 eV. By axis, it is first reached at 3.01 eV along a, 3.22 eV along b and 3.12 eV along c.", "Up to 10 eV, the mean ε₂, smoothed by 0.1 eV, has peaks of 11 at 4.0 eV, 11 at 5.6 eV, 7.1 at 7.1 eV and 3.3 at 9.6 eV.", "Sunlight (AM1.5G) offers 2.3 mA/cm² above the band gap of 2.92 eV, of which a film 500 nm thick on a mirror, with no reflection at its front, absorbs 1.7 by direct transitions. With only the radiative loss of a perfect absorber with that gap, a film's efficiency would be 4.0%.", "Spin–orbit coupling, which is left out, narrows the least direct gap by 0.28 eV, and may move the onsets by as much. The Abbe number would be lower, with the edge so near to blue light."]}, "run_times": {"this_property": ["HSE06 single point with band energies (6 atoms, 48 k-points, bands at 3 k-points): 17 s on 16 vCPUs (AMD EPYC).", "r²SCAN+rVV10 single point with independent-particle optics (6 atoms, 120 k-points, 60-point k-mesh for the optics, 69 bands, k·p interpolation between the k-points): 33 s on 4 vCPUs (AMD EPYC).", "r²SCAN+rVV10 single point with independent-particle optics (6 atoms, 120 k-points, 1 k-point for the optics, 15 empty bands): 20 s on 4 vCPUs (AMD EPYC).", "Together these used 8.1 vCPU-minutes."]}}